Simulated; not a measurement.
{"formula": "C3H5N7O2", "space_group": "Cc", "property": "spin–orbit splittings at the band edges", "method": {"name": "r²SCAN with spin–orbit coupling", "program": "dft", "known_error": "In our tests on 11 semiconductors with no atom heavier than tellurium, r²SCAN's split-off energies were typically 5% under the measured ones (in Carrier and Wei, arXiv:cond-mat/0403409), while its gaps are usually too narrow, and its spin splittings have had only one test against measurement (Sakano et al., arXiv:1205.3005)."}, "notes": ["The bands, and so the gap, were made self-consistent with spin–orbit coupling, with no atom moved.", "Coordinates of k are in the reciprocal axes of the conventional cell.", "The remaining notes are on the crystal's structure and ground state.", "In a crystal of molecules, the gap in r²SCAN+rVV10 was typically 35 to 45% narrower than by G₀W₀ in our tests."], "structure": {"cell": {"a": 3.542, "b": 25.042, "c": 7.291, "beta": 101.97}, "sites": [["C", "4a", 0, 0.1275, 0], ["C", "4a", 0.0697, 0.1624, 0.8545], ["C", "4a", 0.1497, 0.2328, 0.7172], ["H", "4a", 0.1668, 0.4295, 0.9575], ["H", "4a", 0.1895, 0.2733, 0.673], ["H", "4a", 0.2657, 0.4605, 0.1696], ["H", "4a", 0.3756, 0.078, 0.6087], ["H", "4a", 0.395, 0.018, 0.4992], ["O", "4a", 0.1628, 0.0429, 0.8847], ["O", "4a", 0.215, 0.1931, 0.6062], ["N", "4a", 0.0497, 0.4488, 0.0584], ["N", "4a", 0.0546, 0.074, 0.0057], ["N", "4a", 0.0564, 0.2168, 0.8713], ["N", "4a", 0.1611, 0.1456, 0.6986], ["N", "4a", 0.3742, 0.4023, 0.7531], ["N", "4a", 0.3867, 0.3577, 0.6558], ["N", "4a", 0.4743, 0.4442, 0.665]], "relaxed_in": "r²SCAN+rVV10", "starting_structure": "a measured one from the Crystallography Open Database"}, "values": {"r²SCAN_gap_without_the_coupling_eV": 3.23, "r²SCAN_gap_with_the_coupling_eV": 3.23, "valence_top_at": "near k = (0.5, 0.06, −0.47)", "conduction_bottom_at": "zone-boundary point k = (0, 1, 0)", "valence_spin_splitting_meV": 0, "valence_spin_splitting_coefficient_α_eV_Å": "under 0.05", "conduction_spin_splitting_meV": 0, "conduction_spin_splitting_coefficient_α_eV_Å": "under 0.05"}, "ground_state": {"method": "r²SCAN+rVV10", "program": "dft", "energy_above_hull_meV_per_atom": 392, "magnetic_order": "none"}, "notes_on_the_results": {"notes": ["Without the coupling, neither edge is a threefold level that lies clear of the other bands, so no split-off energy is given.", "Spins at the valence edge: the band's two branches lie within 1 meV of each other. Near the zone-boundary point k = (0.5, 0.5, −0.5) they have no splitting that is linear in k, or one with a coefficient under 0.05 eV Å.", "Spins at the conduction edge: the band's two branches lie within 1 meV of each other. Near the zone-boundary point k = (0, 1, 0) they have no splitting that is linear in k, or one with a coefficient under 0.05 eV Å."]}, "run_times": {"this_property": ["r²SCAN single point (34 atoms, 48 k-points): 16 s on 4 vCPUs (AMD EPYC).", "r²SCAN single point (34 atoms, 144 k-points): 15 s on 16 vCPUs (AMD EPYC).", "r²SCAN single point with band energies, 3 runs (34 atoms, 48 k-points): from 9 s (bands at 15 k-points) to 16 s (bands at 111 k-points) on 16 vCPUs (AMD EPYC), summing to 36 s.", "r²SCAN+SOC single point with band energies (34 atoms, 48 k-points, with a search for the band edges over many further k-points): 43 s on 16 vCPUs (AMD EPYC).", "Together these used 26 vCPU-minutes."]}}